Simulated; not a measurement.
{"formula": "Li3Pd2Sb", "space_group": "I4_1/amd", "property": "relaxed structure and formation energy", "method": {"name": "r²SCAN", "program": "dft", "known_error": "On alloys and other crystals with few anions or none in our tests, it missed measured formation enthalpies by 0.05 eV per atom and volumes by 1.5% on average. Its competing phases and elements may have used any of our builds. Put on one zero, their energies agreed within 0.13 meV per atom in nine of ten, but about one magnetic run in fifty ended in another state."}, "notes": ["The values with spin–orbit coupling rest on a further run, with no atom moved. All the others leave it out.", "The hull is built from a list of measured and predicted phases of these elements, in the same method. Most of those were relaxed by a learned potential and then loosely by DFT, which in a few left the potential's cell as it was.", "In our tests the cohesive energies of 22 transition metals missed by 0.4 eV per atom on average, and a compound carries its elements' errors in proportion.", "The states at the Fermi level are averaged over about 0.1 eV.", "A label such as Li1 counts that element's sites, in the structure's order.", "The formation energy is relative to bcc Li, fcc Pd (ferromagnetic in r²SCAN, unlike the real metal; the moments lower that metal by about 10 meV per Pd atom) and rhombohedral Sb.", "Our list of phases has no other structure of this formula, so none was compared."], "values": {"formation_energy_eV_per_atom": -0.575, "energy_above_hull_meV_per_atom": 34, "cohesive_energy_eV_per_atom": 3.15, "band_gap_eV": 0.0, "states_at_fermi_level_per_eV_per_atom": 0.23, "unenhanced_sommerfeld_coefficient_mJ_per_K2_per_mol_of_atoms": 0.53, "density_g_per_cm3": 6.42, "volume_Å3_per_atom": 15.32, "magnetic_order": "none", "formation_energy_with_spin_orbit_eV_per_atom": -0.571, "band_gap_with_spin_orbit_eV": 0.0, "states_at_fermi_level_with_spin_orbit_per_eV_per_atom": 0.23, "dimensions_of_bonding": 3, "is_polar": false, "nearest_neighbours_Å": {"Li–Li": 2.68, "Li–Pd": 2.68, "Pd–Sb": 2.68}, "neighbours": {"Li1": "4 Pd at 2.68 Å, 6 Li (4 at 2.73 and 2 at 3.11 Å) and 4 Sb at 3.13 Å", "Li2": "5 Li (2 at 2.68, 2 at 2.73 and 1 at 3.11 Å), 7 Pd (2 at 2.72, 1 at 3.11 and 4 at 3.13 Å) and 2 Sb at 2.73 Å", "Pd": "9 Li (4 at 2.68 to 2.72 and 5 at 3.11 to 3.13 Å), 3 Sb (2 at 2.68 and 1 at 3.19 Å) and 2 Pd at 2.77 Å", "Sb": "6 Pd (4 at 2.68 and 2 at 3.19 Å) and 8 Li (4 at 2.73 and 4 at 3.13 Å)"}, "lowest_mixture_of_other_formulas": [{"formula": "Li3Sb", "space_group": "P6_3/mmc", "share_of_atoms": 0.417, "formation_energy_eV_per_atom": -0.742, "structure_is_from": "the Materials Project"}, {"formula": "Li2Pd5Sb", "space_group": "Pbam", "share_of_atoms": 0.333, "formation_energy_eV_per_atom": -0.521, "structure_is_by_analogy": true}, {"formula": "Li5Pd6Sb", "space_group": "Cmmm", "share_of_atoms": 0.25, "formation_energy_eV_per_atom": -0.504, "structure_is_from": "OQMD"}], "energy_above_that_mixture_meV_per_atom": 34}, "structure": {"origin_choice": 2, "cell": {"a": 4.42, "c": 18.824}, "sites": [["Li", "4a", 0, 0.75, 0.125], ["Li", "8e", 0, 0.25, 0.0402], ["Pd", "8e", 0, 0.25, 0.2055], ["Sb", "4b", 0, 0.25, 0.375]], "relaxed_in": "r²SCAN", "before_relaxation": {"source": "a calculated one from the Alexandria database", "space_group": "I4_1/amd", "origin_choice": 2, "cell": {"a": 4.467, "c": 18.804}, "sites": [["Li", "4a", 0, 0.75, 0.125], ["Li", "8e", 0, 0.25, 0.0398], ["Pd", "8e", 0, 0.25, 0.2053], ["Sb", "4b", 0, 0.25, 0.375]]}}, "notes_on_the_results": {"notes": ["DFT reaches this structure both by itself and after a learned potential has taken the relaxation's first steps. No distortion of lower symmetry was looked for, except any that an order of spins or orbitals brings, so the crystal may be unstable against one.", "The relaxed crystal is itself among the listed phases, one from Alexandria.", "No lower state came from starting with parallel spins.", "Its electrons could fill whole bands, but these overlap the next by at least 1.85 eV."]}, "run_times": {"relaxation_and_ground_state": ["The learned potential PET-MAD, first guess at the structure, which DFT may not use (12 atoms): 12 s on 4 vCPUs (AMD EPYC).", "r²SCAN single point, 6 runs (12 atoms): from 5 s (243 k-points, light settings) to 9 s (512 k-points) on 4 vCPUs (AMD EPYC), summing to 42 s.", "r²SCAN relaxation (12 atoms, 243 k-points, 9 steps): 13 s on 16 vCPUs (Intel Xeon).", "r²SCAN relaxation (12 atoms, 72 k-points, 5 steps): 6 s on 4 vCPUs (AMD EPYC).", "r²SCAN single point with band energies (12 atoms, 243 k-points, bands at 127 k-points): 5 s on 16 vCPUs (AMD EPYC).", "r²SCAN single point with density of states (12 atoms, 147 k-points, 1,176-point k-mesh for the density of states): 5 s on 16 vCPUs (AMD EPYC).", "r²SCAN+SOC single point with density of states (12 atoms, 147 k-points, 1,176-point k-mesh for the density of states): 12 s on 16 vCPUs (AMD EPYC).", "Together these used 13 vCPU-minutes."]}}